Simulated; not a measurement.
{"material": "amorphous Sc₀.₈Zr₀.₂O₁.₆ on monolayer WSe₂", "family": "amorphous insulators on monolayer channels", "design": {"channel": "WSe2", "host": "Sc", "guest": "Zr", "share": 0.2, "nitrogen": 0}, "what": "one cell of amorphous Sc₀.₈Zr₀.₂O₁.₆", "formula": "Sc32Zr8O64", "method": "Quenched from the melt with the learned potential PET-MAD, which also gave the vibrations, and relaxed with its cell in r²SCAN (our DFT code). The gap with vibrations is from one snapshot, so its difference from the gap at rest is noisy. A gap is at Γ. It passes over one filled level for every 20 anions, and up to as many empty ones that are spread over fewer than ten atoms. The number of empty levels that are passed over is 0 in r²SCAN, 1 in HSE06, and in dielectric-dependent PBE0 1 at rest and 0 in the snapshot. So those four gaps may not all end on the same level. With no empty level passed over in each, and the same filled ones, the gaps would be 4.36, 5.53, 6.11 and 5.80 eV. Our DFT code is version 0.2.0, and VASP is version 6.6.1, in our patched build r10. PET-MAD gives forces in two ways, as the gradient of its energy and by a quicker direct prediction, which needn't agree with it. This cell was quenched with the gradient, and the glasses in the method's own check against measurements with the direct forces. The optical permittivity is from r²SCAN in VASP.", "check_against_measurements": {"summary": "This method failed its check, against 20 barriers for holes by photoemission on MoS₂ and WS₂ of one or more layers. A change of insulator was 1.31 eV off (root mean square), where 0.5 was allowed and predicting no change gives 1.28. The values were 1.0 eV off, and the worst, one each of TiO₂ and ZnO, 2.5 eV. Three changes of channel on silica were 0.95 eV off, against 0.57. Six conduction edges by internal photoemission were from 0.4 eV too low to 1.4 eV too high. These figures are from before hydrogen was tethered to the anions in the melt. The channel's gap, which the barrier for electrons subtracts, is unchecked, as are the density, the permittivity and the bonds.", "properties": {}}, "caveats": ["By our own rule, a cell is partly crystallised if its cations' strongest Bragg peak is over half a perfect crystal's. Glassy ones have 0.15 to 0.4 of it, and some lie between.", "The hybrid's gaps of these glasses can miss those of real films by about 2 eV either way. Silica's is 9.9 eV against a measured 8.9 (Afanas'ev and Stesmans, 2000)."], "quench_ps": 14.4, "partly_crystallised": false, "density_g_cm3": 4.121, "optical_permittivity_zz": 4.335, "gap_ev": {"r2scan": 4.359, "hse06": 5.615, "dielectric_dependent_pbe0": 6.19, "dielectric_dependent_pbe0_with_vibrations": 5.798}, "cations": {"Sc": {"anions_around": 5.906, "median_bond_angstrom": 2.099}, "Zr": {"anions_around": 6.75, "median_bond_angstrom": 2.151}}, "largest_force_left_ev_angstrom": 0.039, "structure_from_learned_potential": {"lattice_angstrom": [[10.908, 0.0, 0.0], [0.0, 10.908, 0.0], [0.0, 0.0, 10.908]], "sites_fractional": [["Sc", 0.2142, 0.1745, 0.3632], ["Sc", 0.2795, 0.158, 0.8975], ["O", 0.2679, 0.5498, 0.7743], ["Zr", 0.5393, 0.0119, 0.0112], ["O", 0.2772, 0.7562, 0.2061], ["O", 0.0032, 0.3766, 0.972], ["O", 0.7685, 0.443, 0.1747], ["Sc", 0.5965, 0.7999, 0.722], ["O", 0.2962, 0.7259, 0.9608], ["Zr", 0.5904, 0.8306, 0.2413], ["Sc", 0.6229, 0.5522, 0.1408], ["O", 0.5919, 0.3816, 0.4816], ["Zr", 0.7855, 0.0724, 0.2639], ["Sc", 0.3738, 0.5726, 0.9259], ["Sc", 0.0039, 0.0206, 0.0195], ["Sc", 0.7861, 0.8949, 0.5164], ["O", 0.6392, 0.9479, 0.868], ["O", 0.8932, 0.0337, 0.4249], ["O", 0.2085, 0.0402, 0.7724], ["O", 0.7932, 0.5356, 0.4027], ["O", 0.3519, 0.2695, 0.0502], ["Sc", 0.1621, 0.3111, 0.6362], ["Sc", 0.4191, 0.4059, 0.4059], ["O", 0.7298, 0.5184, 0.6521], ["Sc", 0.5034, 0.0589, 0.381], ["O", 0.8132, 0.3225, 0.5271], ["O", 0.031, 0.7794, 0.217], ["Sc", 0.2593, 0.8702, 0.8521], ["Zr", 0.7253, 0.3569, 0.3383], ["O", 0.5431, 0.4083, 0.2471], ["O", 0.4248, 0.0691, 0.5446], ["O", 0.1939, 0.0181, 0.278], ["O", 0.0107, 0.6352, 0.9402], ["O", 0.7463, 0.7329, 0.8123], ["Sc", 0.1127, 0.4883, 0.8521], ["O", 0.0065, 0.4027, 0.7159], ["Sc", 0.6719, 0.3427, 0.641], ["Sc", 0.1703, 0.3212, 0.0716], ["O", 0.4661, 0.1486, 0.8549], ["O", 0.7535, 0.7388, 0.2077], ["O", 0.0494, 0.3655, 0.4807], ["O", 0.1381, 0.9168, 0.5052], ["Sc", 0.5189, 0.061, 0.7011], ["Sc", 0.0336, 0.9272, 0.3283], ["O", 0.6023, 0.1895, 0.0499], ["O", 0.7539, 0.3835, 0.8699], ["O", 0.7022, 0.9694, 0.1234], ["Sc", 0.7399, 0.8039, 0.0054], ["O", 0.136, 0.1474, 0.0163], ["O", 0.9047, 0.9077, 0.6739], ["O", 0.534, 0.6577, 0.2765], ["O", 0.9296, 0.7985, 0.4372], ["O", 0.6733, 0.9778, 0.6413], ["Sc", 0.4012, 0.5125, 0.6602], ["O", 0.5553, 0.807, 0.0573], ["Sc", 0.6443, 0.5895, 0.4985], ["Sc", 0.2858, 0.93, 0.1456], ["O", 0.6737, 0.1883, 0.7532], ["O", 0.288, 0.5115, 0.3237], ["O", 0.4369, 0.8665, 0.3928], ["Sc", 0.913, 0.2855, 0.8346], ["O", 0.4652, 0.007, 0.1958], ["O", 0.8656, 0.2403, 0.3077], ["Sc", 0.9198, 0.4895, 0.5623], ["O", 0.1369, 0.8797, 0.0176], ["O", 0.877, 0.131, 0.9242], ["O", 0.265, 0.7186, 0.5202], ["O", 0.5098, 0.6396, 0.7782], ["O", 0.1196, 0.8184, 0.7334], ["Sc", 0.9443, 0.7577, 0.8033], ["Sc", 0.9428, 0.2068, 0.486], ["Sc", 0.3337, 0.8958, 0.5437], ["Zr", 0.1415, 0.6921, 0.0849], ["O", 0.3135, 0.3769, 0.5599], ["O", 0.5385, 0.4774, 0.9836], ["O", 0.3891, 0.2203, 0.3406], ["O", 0.1453, 0.2972, 0.2499], ["O", 0.4596, 0.5755, 0.4974], ["O", 0.7476, 0.6109, 0.0047], ["O", 0.6315, 0.1846, 0.3057], ["O", 0.8873, 0.8968, 0.9218], ["O", 0.9343, 0.1469, 0.6872], ["Sc", 0.3615, 0.6797, 0.3597], ["Sc", 0.1144, 0.4624, 0.3321], ["Sc", 0.907, 0.6683, 0.3024], ["Zr", 0.8033, 0.026, 0.7863], ["O", 0.6718, 0.9538, 0.3681], ["O", 0.5196, 0.3931, 0.7475], ["O", 0.0362, 0.5942, 0.437], ["O", 0.9712, 0.6385, 0.6656], ["O", 0.6649, 0.7571, 0.5531], ["O", 0.1301, 0.1546, 0.5325], ["Sc", 0.481, 0.2507, 0.1785], ["Sc", 0.894, 0.5017, 0.0515], ["O", 0.4226, 0.8877, 0.7128], ["O", 0.9459, 0.0176, 0.1888], ["Sc", 0.0738, 0.0109, 0.6559], ["Zr", 0.0831, 0.737, 0.5523], ["Sc", 0.6725, 0.5598, 0.8354], ["Zr", 0.5804, 0.2985, 0.8995], ["O", 0.204, 0.3085, 0.8191], ["O", 0.2181, 0.5077, 0.0203], ["O", 0.3562, 0.9824, 0.9783], ["O", 0.0167, 0.5466, 0.1868]]}, "structure_after_r2scan": {"lattice_angstrom": [[10.715, -0.136, -0.245], [-0.136, 11.169, 0.083], [-0.245, 0.083, 10.756]], "sites_fractional": [["Sc", 0.2172, 0.1776, 0.368], ["Sc", 0.2804, 0.1533, 0.8999], ["O", 0.254, 0.535, 0.7611], ["Zr", 0.5467, 0.0157, 0.0087], ["O", 0.294, 0.7642, 0.1984], ["O", 0.0015, 0.3766, 0.971], ["O", 0.7678, 0.4423, 0.1763], ["Sc", 0.5893, 0.7985, 0.7168], ["O", 0.2874, 0.7187, 0.9505], ["Zr", 0.59, 0.8297, 0.2392], ["Sc", 0.6219, 0.5512, 0.1431], ["O", 0.5881, 0.3859, 0.4764], ["Zr", 0.7915, 0.0759, 0.262], ["Sc", 0.3644, 0.5697, 0.9187], ["Sc", 0.0113, 0.0182, 0.022], ["Sc", 0.7858, 0.8939, 0.5153], ["O", 0.6337, 0.9511, 0.859], ["O", 0.9004, 0.0328, 0.4284], ["O", 0.1956, 0.0358, 0.783], ["O", 0.7942, 0.5353, 0.4015], ["O", 0.3706, 0.2787, 0.0346], ["Sc", 0.1617, 0.3143, 0.6416], ["Sc", 0.4145, 0.4074, 0.3937], ["O", 0.7295, 0.5186, 0.6527], ["Sc", 0.5095, 0.0544, 0.3819], ["O", 0.8078, 0.3219, 0.5286], ["O", 0.0443, 0.7791, 0.2273], ["Sc", 0.2609, 0.8705, 0.8528], ["Zr", 0.7248, 0.3551, 0.3407], ["O", 0.5419, 0.4039, 0.2408], ["O", 0.421, 0.067, 0.5406], ["O", 0.2041, 0.0169, 0.2939], ["O", 0.0038, 0.6367, 0.9428], ["O", 0.74, 0.7336, 0.8135], ["Sc", 0.0923, 0.5019, 0.8444], ["O", 0.9966, 0.3934, 0.7173], ["Sc", 0.6662, 0.3465, 0.6412], ["Sc", 0.1774, 0.3231, 0.0612], ["O", 0.467, 0.1484, 0.8518], ["O", 0.7565, 0.7442, 0.2073], ["O", 0.0438, 0.3665, 0.4832], ["O", 0.1398, 0.913, 0.5113], ["Sc", 0.5211, 0.0591, 0.7024], ["Sc", 0.0376, 0.9259, 0.3347], ["O", 0.6128, 0.1902, 0.0524], ["O", 0.7495, 0.3898, 0.8829], ["O", 0.7065, 0.9702, 0.1201], ["Sc", 0.7405, 0.8023, 0.009], ["O", 0.1546, 0.1393, 0.0355], ["O", 0.9004, 0.9067, 0.6775], ["O", 0.5439, 0.6565, 0.2851], ["O", 0.9297, 0.7944, 0.4433], ["O", 0.6704, 0.9818, 0.6312], ["Sc", 0.3952, 0.5119, 0.6526], ["O", 0.5544, 0.8107, 0.054], ["Sc", 0.6445, 0.5923, 0.4905], ["Sc", 0.2852, 0.939, 0.1491], ["O", 0.6804, 0.1943, 0.7574], ["O", 0.2841, 0.5226, 0.3134], ["O", 0.4431, 0.8663, 0.3902], ["Sc", 0.8998, 0.283, 0.8364], ["O", 0.4686, 0.016, 0.1941], ["O", 0.8687, 0.2418, 0.3094], ["Sc", 0.919, 0.4879, 0.5631], ["O", 0.1396, 0.8766, 0.0207], ["O", 0.8868, 0.1276, 0.9262], ["O", 0.2698, 0.7204, 0.5202], ["O", 0.5008, 0.6388, 0.7698], ["O", 0.1155, 0.8156, 0.7361], ["Sc", 0.9403, 0.759, 0.805], ["Sc", 0.9395, 0.2076, 0.4927], ["Sc", 0.3327, 0.8977, 0.5353], ["Zr", 0.1463, 0.6921, 0.0881], ["O", 0.3078, 0.3753, 0.547], ["O", 0.5333, 0.484, 0.9794], ["O", 0.3933, 0.2197, 0.3398], ["O", 0.1571, 0.3049, 0.2477], ["O", 0.4584, 0.5716, 0.4928], ["O", 0.7448, 0.6127, 0.0089], ["O", 0.6356, 0.1825, 0.3122], ["O", 0.8869, 0.896, 0.9239], ["O", 0.9292, 0.1419, 0.6852], ["Sc", 0.365, 0.682, 0.3604], ["Sc", 0.1114, 0.4609, 0.3322], ["Sc", 0.9118, 0.6685, 0.3031], ["Zr", 0.8044, 0.0257, 0.7853], ["O", 0.6764, 0.9547, 0.3619], ["O", 0.5162, 0.3957, 0.7446], ["O", 0.0393, 0.5915, 0.4426], ["O", 0.982, 0.627, 0.6799], ["O", 0.6632, 0.7565, 0.5521], ["O", 0.1288, 0.1578, 0.5371], ["Sc", 0.4853, 0.2413, 0.1804], ["Sc", 0.888, 0.4963, 0.0489], ["O", 0.4169, 0.8899, 0.7123], ["O", 0.9517, 0.0184, 0.1917], ["Sc", 0.0688, 0.0102, 0.652], ["Zr", 0.0874, 0.732, 0.5591], ["Sc", 0.6651, 0.5596, 0.8346], ["Zr", 0.5688, 0.3039, 0.907], ["O", 0.1991, 0.2986, 0.8261], ["O", 0.215, 0.5072, 0.0158], ["O", 0.3599, 0.9812, 0.9785], ["O", 0.015, 0.5513, 0.1874]]}, "run_times": ["r²SCAN and HSE06 on the channel in our DFT code, 2 runs (3 to 12 atoms): 24 to 45 s each on 16 vCPUs (AMD EPYC, Intel Xeon).", "melt and quench of the film with PET-MAD, 16 runs (142 atoms): 1,875 to 2,496 s each on 4 vCPUs (AMD EPYC).", "relaxation of the sheet on the film with PET-MAD and D3, 16 runs (178 atoms): 267 to 753 s each on 4 vCPUs (AMD EPYC, Intel Xeon).", "r²SCAN+rVV10 relaxation of the stack in our DFT code, 16 runs (178 atoms): 90 to 401 s each on 16 vCPUs (AMD EPYC, Intel Xeon).", "melt, quench and vibrations of the glass with PET-MAD, on its energy's gradient, 6 runs (104 atoms): 3,271 to 3,430 s each on 4 vCPUs (AMD EPYC).", "r²SCAN relaxation of the glass in our DFT code, 6 runs (104 atoms): 71 to 165 s each on 16 vCPUs (AMD EPYC, Intel Xeon).", "levels of the glass in our DFT code, once with HSE06 and twice with dielectric-dependent PBE0, 6 runs (104 atoms): 218 to 514 s each on 16 vCPUs (AMD EPYC, Intel Xeon)."]}